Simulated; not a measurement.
{"formula": "Sr3In2Sn4", "space_group": "C2/m", "property": "band gap", "method": {"name": "HSE06, without phonons or spin–orbit coupling", "program": "dft", "known_error": "In our tests HSE06 closed several narrow gaps, of up to 0.3 eV, and an optical one of 0.75 eV. A zero can also be false where the real crystal has a lower symmetry."}, "values": {"band_gap_eV": 0.0, "band_gap_with_spin_orbit_eV": null}, "structure": {"cell": {"a": 17.736, "b": 4.63, "c": 7.726, "beta": 111.22}, "sites": [["Sr", "2a", 0, 0, 0], ["Sr", "4i", 0.1415, 0, 0.5895], ["In", "4i", 0.3338, 0, 0.0399], ["Sn", "4i", 0.2044, 0, 0.2096], ["Sn", "4i", 0.4993, 0, 0.6803]], "relaxed_in": "r²SCAN", "starting_structure": "a calculated one from the Alexandria database"}, "ground_state": {"method": "r²SCAN", "program": "dft", "energy_above_hull_meV_per_atom": 62, "band_gap_eV": 0.0, "band_gap_with_spin_orbit_eV": 0.0, "magnetic_order": "none"}, "notes_on_the_results": {"notes": ["HSE06 with spin–orbit coupling wasn't run, since so plain a metal would have no gap with it either.", "The remaining notes are on the crystal's structure and ground state.", "Another structure of this formula, one from Alexandria in space group C2/m too but with its atoms arranged differently, lies 26 meV per atom below the crystal."]}, "run_times": {"this_property": ["HSE06 single point with band energies (9 atoms, 72 k-points, bands at 8 k-points): 21 s on 16 vCPUs (Intel Xeon)."]}}